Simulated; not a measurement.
{"formula": "Na3Li3In2F12", "space_group": "Ia-3d", "property": "band gap", "method": {"name": "HSE06, without phonons or spin–orbit coupling, but for the values that name the coupling", "program": "dft"}, "structure": {"cell": {"a": 12.599}, "sites": [["Na", "24c", 0.125, 0, 0.25], ["Li", "24d", 0.375, 0, 0.25], ["In", "16a", 0, 0, 0], ["F", "96h", 0.0305, 0.055, 0.6524]], "relaxed_in": "r²SCAN", "starting_structure": "a measured one from the Crystallography Open Database"}, "values": {"band_gap_eV": 7.66, "gap_type": "direct", "valence_top_at": "Γ", "conduction_bottom_at": "Γ", "least_direct_gap_eV": 7.66, "band_gap_with_spin_orbit_eV": 7.66}, "ground_state": {"method": "r²SCAN", "program": "dft", "energy_above_hull_meV_per_atom": 0, "band_gap_eV": 6.28, "magnetic_order": "none"}, "notes_on_the_results": {"notes": ["Spin–orbit coupling doesn't change the gap in r²SCAN on this structure, and so is taken not to change HSE06's."], "on_the_method": {"known_error": "In our tests on 19 halides to which it gave over 6 eV, HSE06 was 2 eV narrower than the measured gap on average."}}, "run_times": {"this_property": ["HSE06 single point with band energies (80 atoms, 2×2×2 k-mesh, bands at 1 k-point): 40 s on 32 vCPUs (AMD EPYC).", "r²SCAN+SOC single point with band energies (80 atoms, 3×3×3 k-mesh, with a search for the band edges over many further k-points): 98 s on 16 vCPUs (Intel Xeon).", "Together these used 47 vCPU-minutes.", "Of these, the runs added for a study of the band edges with spin–orbit coupling (methods run: r²SCAN+SOC) used 26 vCPU-minutes.", "A calculation may also rest on runs that weren't added for it."]}}